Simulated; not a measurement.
{"reaction": "Ge(NEtMe)2 → Ge(NHMe)(NEtMe) + C2H4", "what": "Loss of an alkene from NEtMe in bis(ethylmethylamido)germanium, in the gas", "ligands": {"NEtMe": "ethylmethylamido", "NHMe": "methylamido"}, "about": "Each species is calculated as one uncharged molecule in vacuum, in its lowest form found, whatever its form in a real solid, liquid or vapour. Molecules are chosen to fill series, and some have never been made.", "series": ["Loss of an alkene from NEtMe in M(NEtMe)2, in the gas", "Loss of an alkene from X in GeX2, in the gas"], "method": {"program": "The DFT code, in Gaussian basis sets, with all electrons and scalar relativity (X2C).", "structures": "Shapes, conformers and spins were searched with the learned potential OrbMol-v2. The lowest few of each spin were then relaxed in PBE0-D3(BJ), which also gave the harmonic vibrations. That used x2c-TZVPPall on C and H, and the energies' basis on other atoms.", "energies": "Single points on those structures, each with a search for lower electronic states, in x2c-TZVPPall (quadruple zeta from K on) with added diffuse functions, and with no counterpoise correction. Open shells are unrestricted, and so is a singlet where that lowers it. Each species has the spin that is lowest in ωB97M-V, which is the main method. ωB97M(2) is a double hybrid.", "CCSD(T)": "On restricted Hartree–Fock orbitals, in x2c-TZVPPall, plus MP2's change on going to x2c-QZVPPall with added diffuse functions. Hf to Hg instead have cc-pwCVTZ-PP and cc-pwCVQZ-PP, with core potentials. The valence is correlated, with any shells just under it, and the rest is frozen. It isn't extrapolated to a complete basis.", "thermal_terms": "An ideal gas at 1 bar, of rigid rotors with PBE0-D3(BJ)'s unscaled harmonic vibrations. The entropy of modes under about 100 cm⁻¹ is damped by Grimme's formula. Only one conformer counts, so entropies and free energies of floppy molecules are rough. All the methods share these terms, and the spin–orbit shift.", "charges_and_bond_orders": "Intrinsic charges and spin populations come from the DFT code's own form of intrinsic atomic orbitals, and bond orders are Wiberg–Mayer indices in similar orbitals.", "spin_orbit_coupling": "Only degenerate radicals' first-order lowering is counted, from their PBE0 orbitals, or for a free atom from the DFT code's built-in PBE atom."}, "check_against_measurements": "This kind of step is unchecked, as the check had no such case. On 16 measured enthalpies of reductive elimination (of H2, CH4, SiH4 or a halogen, mostly from groups 13 and 14), ωB97M-V is off by a mean of 11 kJ/mol (3.7%), and passes the marks that were set beforehand.", "check_of_the_search": "Of 139 random reactions that were searched again, with 2.5 times the effort and other random starts, 0 of 263 species and 2 of 32 saddles came out over 4 kJ/mol lower. The largest fall in a barrier was 41 kJ/mol (13%). The reaction enthalpies moved by a mean of 0.1 kJ/mol (0.04%). That leaves out 1 whose repeat hadn't ended.", "products_less_reactants": {"enthalpy_at_298_K_kJ_per_mol": {"ωB97M-V": 67.9, "PBE0-D3(BJ)": 81.6, "r²SCAN-D4": 73.8, "ωB97M(2)": 71.6, "CCSD(T)": 67.1}, "agreement": "The 5 values agree on its sign. They span 14 kJ/mol, or 21% of ωB97M-V's.", "its_parts_kJ_per_mol": {"ωB97M-V electronic energy": 78.5, "spin–orbit shift": 0.0, "PBE0-D3(BJ) zero-point energy": -14.4, "heating to 298 K": 3.8}, "PBE0-D3(BJ)_entropy_at_298_K_J_per_mol_K": 178, "ωB97M-V_Gibbs_energy_at_1_bar_kJ_per_mol": {"298 K": 15, "500 K": -22, "700 K": -60}, "D3(BJ)_dispersion's_part_of_PBE0's_value_kJ_per_mol": 12.6}, "barrier": {"path": "One step, in the reactant's spin, in which a hydrogen moves from the alkyl group's second carbon to the ligand's donor atom, whose bond to that group breaks. No other mechanism was searched, and one may be faster.", "search": "It's the lowest found in 40 tries with the learned potential OrbMol-v2, refined in PBE0-D3(BJ). Only the potential's own saddle, which lies close by, was followed downhill to both sides.", "check_against_measurements": "This kind of step is unchecked, as the check had no such case. A check on 9 measured activation energies (of β-hydride elimination from alkyls of B, Al and Ga, and of the decay of SiH4, Si2H6 and GeH4) missed its marks, as only 5 gave a saddle in PBE0. With ωB97M-V added for such saddles, 9 of the same cases give one, and ωB97M-V is off by a mean of 10 kJ/mol (6.3%), and most on Si2H6, whose saddle lies under its products. Its changes between like molecules are 83% off, and too few are clear for a verdict.", "from_the_separate_reactants_to_the_saddle_without_tunnelling": {"enthalpy_at_298_K_kJ_per_mol": {"ωB97M-V": 283.5, "PBE0-D3(BJ)": 274.4, "r²SCAN-D4": 267.0, "ωB97M(2)": 284.7, "CCSD(T)": 280.7}, "agreement": "The 5 values agree on its sign. They span 18 kJ/mol, or 6% of ωB97M-V's.", "its_parts_kJ_per_mol": {"ωB97M-V electronic energy": 298.9, "spin–orbit shift": 0.0, "PBE0-D3(BJ) zero-point energy": -15.2, "heating to 298 K": -0.2}, "PBE0-D3(BJ)_entropy_at_298_K_J_per_mol_K": 5, "ωB97M-V_Gibbs_energy_at_1_bar_kJ_per_mol": {"298 K": 282, "500 K": 281, "700 K": 280}, "D3(BJ)_dispersion's_part_of_PBE0's_value_kJ_per_mol": -1.9}, "saddle_in_PBE0-D3(BJ)": {"imaginary_wavenumber_cm⁻¹": 802, "breaking": [{"bond": "C–H", "length_Å": 1.762, "order": 0.27}, {"bond": "N–C", "length_Å": 1.543, "order": 0.87}], "forming": [{"bond": "N–H", "length_Å": 1.129, "order": 0.6}], "moving_hydrogen's_intrinsic_charge_e": 0.27, "centre's_intrinsic_charge_e": 0.55, "atoms_Å": "Ge 0.000 0.000 0.000; C -3.430 -0.661 1.558; C -2.261 0.309 1.595; N -0.957 -0.329 1.514; C -0.621 -1.118 2.676; H -3.408 -1.253 0.641; H -3.416 -1.346 2.407; H -4.374 -0.114 1.591; H -2.308 0.908 2.514; H -2.349 1.011 0.759; H 0.428 -1.404 2.667; H -0.799 -0.537 3.588; H -1.225 -2.030 2.744; C 3.809 -0.813 1.015; C 2.900 -0.631 -0.150; N 1.559 -1.107 0.447; C 1.389 -2.551 0.246; H 4.459 -1.684 0.967; H 2.109 -1.013 1.429; H 4.357 0.077 1.315; H 2.763 0.414 -0.442; H 3.082 -1.212 -1.059; H 1.297 -2.789 -0.814; H 0.503 -2.913 0.769; H 2.272 -3.052 0.656"}}, "rates": {"method": "Transition-state theory for this one path, with no tunnelling or recrossing. It's capped where the step or its reverse would outrun the collisions of hard spheres 5 Å across. It's the forward rate alone, in the high-pressure limit, so a small molecule at a reactor's pressure can be far slower, and a surface far faster. The rates aren't checked against measurements, and an error of 10 kJ/mol changes one 8-fold at 300 °C. The methods share their entropies, whose error can be tenfold too, and isn't in the spread.", "200 °C": {"log10_of_the_rate_per_s": {"ωB97M-V": -18.1, "PBE0-D3(BJ)": -17.1, "r²SCAN-D4": -16.2, "ωB97M(2)": -18.2, "CCSD(T)": -17.7}, "spread_across_methods_in_powers_of_ten": 2.0, "in_ωB97M-V": {"set_by": "the saddle", "ΔH_kJ_per_mol": 284, "log10_of_the_prefactor_of_exp(−ΔH/RT)_per_s": 13.3}}, "300 °C": {"log10_of_the_rate_per_s": {"ωB97M-V": -12.5, "PBE0-D3(BJ)": -11.7, "r²SCAN-D4": -11.0, "ωB97M(2)": -12.6, "CCSD(T)": -12.2}, "spread_across_methods_in_powers_of_ten": 1.6, "in_ωB97M-V": {"set_by": "the saddle", "ΔH_kJ_per_mol": 284, "log10_of_the_prefactor_of_exp(−ΔH/RT)_per_s": 13.4}}, "400 °C": {"log10_of_the_rate_per_s": {"ωB97M-V": -8.6, "PBE0-D3(BJ)": -7.9, "r²SCAN-D4": -7.3, "ωB97M(2)": -8.7, "CCSD(T)": -8.4}, "spread_across_methods_in_powers_of_ten": 1.4, "in_ωB97M-V": {"set_by": "the saddle", "ΔH_kJ_per_mol": 284, "log10_of_the_prefactor_of_exp(−ΔH/RT)_per_s": 13.4}}}, "species": [{"species": "Ge(NEtMe)2", "name": "bis(ethylmethylamido)germanium", "formula": "C6H16GeN2", "spin": "singlet", "spins_tried": ["singlet", "triplet"], "starts_relaxed": {"by the learned potential": 38, "by DFT, until clearly higher": 5}, "in_PBE0-D3(BJ)": {"bonds_to_the_centre": [{"ligand": "NEtMe", "count": 2, "distances_Å": {"Ge–N": 1.842}, "bond_order": 1.06, "relaxed_force_constant_N_per_m": 324, "ligand's_intrinsic_charge_e": -0.26}], "angles_degrees": {"N–Ge–N": [102]}, "centre's_charge_e": {"intrinsic": 0.52, "Bader": 1.05}, "dipole_moment_D": 1.13, "highest_filled_level_eV": -5.83, "orbital_gap_eV": 4.84, "zero_point_energy_kJ_per_mol": 581.0, "entropy_at_298_K_J_per_mol_K": 460, "strongest_harmonic_infrared_bands_[cm⁻¹,km/mol]": [[1024, 178], [1243, 114], [2979, 172], [2989, 168], [3123, 123]], "atoms_Å": "Ge 0.000 0.000 0.000; C -3.624 -1.011 0.882; C -2.493 -0.079 1.287; N -1.182 -0.687 1.235; C -0.930 -1.639 2.287; H -3.478 -1.368 -0.139; H -3.679 -1.881 1.539; H -4.586 -0.496 0.934; H -2.683 0.302 2.302; H -2.494 0.792 0.621; H 0.136 -1.850 2.363; H -1.258 -1.229 3.251; H -1.453 -2.594 2.147; C 3.690 -1.118 0.271; C 2.525 -1.005 -0.701; N 1.244 -1.353 -0.128; C 1.064 -2.764 0.103; H 3.802 -2.139 0.641; H 3.535 -0.462 1.130; H 4.627 -0.837 -0.215; H 2.468 0.027 -1.069; H 2.722 -1.639 -1.578; H 1.397 -3.333 -0.774; H 0.012 -2.992 0.266; H 1.628 -3.141 0.967"}}, {"species": "Ge(NHMe)(NEtMe)", "name": "(ethylmethylamido)(methylamido)germanium", "formula": "C4H12GeN2", "spin": "singlet", "spins_tried": ["singlet", "triplet"], "starts_relaxed": {"by the learned potential": 38, "by DFT, until clearly higher": 5}, "in_PBE0-D3(BJ)": {"bonds_to_the_centre": [{"ligand": "NHMe", "count": 1, "distances_Å": {"Ge–N": 1.828}, "bond_order": 1.09, "relaxed_force_constant_N_per_m": 343, "ligand's_intrinsic_charge_e": -0.28}, {"ligand": "NEtMe", "count": 1, "distances_Å": {"Ge–N": 1.837}, "bond_order": 1.07, "relaxed_force_constant_N_per_m": 335, "ligand's_intrinsic_charge_e": -0.25}], "angles_degrees": {"N–Ge–N": [100]}, "centre's_charge_e": {"intrinsic": 0.53, "Bader": 1.06}, "dipole_moment_D": 1.41, "highest_filled_level_eV": -6.07, "orbital_gap_eV": 5.27, "zero_point_energy_kJ_per_mol": 432.4, "entropy_at_298_K_J_per_mol_K": 419, "strongest_harmonic_infrared_bands_[cm⁻¹,km/mol]": [[465, 89], [1028, 99], [1144, 94], [2988, 107], [3005, 183]], "atoms_Å": "Ge 0.000 0.000 0.000; C -0.251 1.447 -2.479; N 0.589 0.681 -1.591; H -1.250 1.542 -2.046; H -0.368 0.971 -3.459; H 0.128 2.462 -2.642; H 1.535 0.571 -1.922; C 3.787 -0.016 0.112; C 2.740 -1.071 -0.218; N 1.506 -0.917 0.516; C 1.525 -1.502 1.834; H 4.707 -0.187 -0.453; H 4.040 -0.030 1.174; H 3.415 0.982 -0.129; H 2.527 -1.058 -1.291; H 3.150 -2.069 -0.012; H 2.288 -1.053 2.482; H 0.558 -1.357 2.323; H 1.721 -2.581 1.790"}}, {"species": "C2H4", "name": "ethylene", "formula": "C2H4", "smiles": "C=C", "spin": "singlet"}], "run_times": ["search over shapes, conformers and spins, with the learned potential OrbMol-v2, 3 runs (6 to 25 atoms): 14 to 231 s each on 4 vCPUs (AMD EPYC).", "PBE0-D3(BJ) relaxations and vibrations, in the DFT code, 2 runs (19 to 25 atoms): 324 to 435 s each on 8 vCPUs (AMD EPYC, Intel Xeon).", "single points in four functionals, with PBE0's charges and bond orders, in the DFT code, 3 runs (19 to 25 atoms): 131 to 400 s each on 8 vCPUs (AMD EPYC).", "PBE0-D3(BJ) relaxations and vibrations, in the DFT code (6 atoms): 10 s on 4 vCPUs (AMD EPYC).", "single points in four functionals, with PBE0's charges and bond orders, in the DFT code (6 atoms): 17 s on 4 vCPUs (AMD EPYC).", "CCSD(T) in a triple-zeta basis, and MP2 in a quadruple-zeta one, in the DFT code, 2 runs (25 atoms): 25 to 27 s each on one H200.", "CCSD(T) in a triple-zeta basis, and MP2 in a quadruple-zeta one, in the DFT code (19 atoms): 331 s on 16 vCPUs (AMD EPYC).", "CCSD(T) in a triple-zeta basis, and MP2 in a quadruple-zeta one, in the DFT code (6 atoms): 5 s on 4 vCPUs (AMD EPYC).", "search for the saddle point, with the learned potential OrbMol-v2 (25 atoms): 824 s on 4 vCPUs (AMD EPYC).", "PBE0-D3(BJ) saddle search and vibrations, in the DFT code (25 atoms): 233 s on 8 vCPUs (AMD EPYC)."]}